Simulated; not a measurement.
{"formula": "KPb2P5O15", "space_group": "Pc", "property": "effective masses", "method": {"name": "r²SCAN without spin–orbit coupling or phonons, as the bare bands' conductivity masses, averaged over each edge's carriers at 300 K", "program": "The DFT code and BoltzTraP2 26.3.1"}, "notes": ["A carrier's mass is the harmonic mean over directions.", "The distance to the next band is the least at one k-point, among the states within 0.1 eV of the edge.", "Spin–orbit coupling on its heavy atoms can change the masses markedly.", "The remaining notes are on the crystal's structure and ground state.", "The gap in r²SCAN is typically 20 to 30% too narrow, by our tests.", "With spin–orbit coupling a gap in r²SCAN is usually too narrow, so it needn't be nearer the real one than the gap without."], "caution": "Some of these results are doubtful; see the notes after them.", "values": {"electron_mass_mₑ": 1.3, "electron_masses_by_direction_mₑ": {"at 24° from the normal to the bc plane": 0.88, "at 4° from [10−1]": 1.1, "along b": 3.3}, "electron_density_of_states_mass_mₑ": 1.4, "effective_density_of_conduction_states_at_300_K_per_cm3": 4e+19, "conduction_bottom_at": "Γ", "distance_to_the_next_conduction_band_eV": 0.51, "hole_mass_mₑ": 3.8, "hole_masses_by_direction_mₑ": {"at 12° from the normal to the bc plane": 2.1, "at 12° from c": 3.4, "along b": 34}, "hole_density_of_states_mass_mₑ": 4.7, "effective_density_of_valence_states_at_300_K_per_cm3": 2.6e+20, "valence_top_at": "Γ", "distance_to_the_next_valence_band_eV": 0.05}, "structure": {"cell": {"a": 8.519, "b": 7.152, "c": 13.515, "beta": 128.43}, "sites": [["K", "2a", 0.0022, 0.1399, 0.0012], ["Pb", "2a", 0.1754, 0.329, 0.361], ["Pb", "2a", 0.5906, 0.3543, 0.281], ["P", "2a", 0.0934, 0.406, 0.5957], ["P", "2a", 0.3872, 0.1459, 0.9818], ["P", "2a", 0.4222, 0.1563, 0.7801], ["P", "2a", 0.7578, 0.3585, 0.6105], ["P", "2a", 0.8073, 0.0363, 0.189], ["O", "2a", 0.1965, 0.4365, 0.1887], ["O", "2a", 0.2428, 0.2344, 0.6396], ["O", "2a", 0.2693, 0.0217, 0.4654], ["O", "2a", 0.3279, 0.214, 0.8501], ["O", "2a", 0.3745, 0.31, 0.0454], ["O", "2a", 0.4227, 0.0506, 0.2692], ["O", "2a", 0.5637, 0.3464, 0.4803], ["O", "2a", 0.6045, 0.27, 0.8331], ["O", "2a", 0.6149, 0.0889, 0.0503], ["O", "2a", 0.7857, 0.1843, 0.695], ["O", "2a", 0.8016, 0.1138, 0.2895], ["O", "2a", 0.8111, 0.4721, 0.1893], ["O", "2a", 0.9301, 0.3077, 0.5997], ["O", "2a", 0.9828, 0.0863, 0.1949], ["O", "2a", 0.9981, 0.4475, 0.461]], "relaxed_in": "r²SCAN", "starting_structure": "a measured one from the Crystallography Open Database"}, "ground_state": {"method": "r²SCAN", "program": "dft", "energy_above_hull_meV_per_atom": 10, "magnetic_order": "none"}, "notes_on_the_results": {"notes": ["The remaining notes are on the crystal's structure and ground state.", "The ground state's band edges weren't searched for again with spin–orbit coupling, so its gap with that may be too wide."], "on_the_method": {"known_error": "We have no test on bands as narrow as its holes', whose masses depend strongly on the functional, and whose real carriers often hop as small polarons."}}, "run_times": {"this_property": ["r²SCAN single point with band energies, 7 runs (46 atoms, 18 k-points): from 12 s (bands at 1 k-point) to 3.9 min (bands at 320 k-points) on 16 vCPUs (AMD EPYC), summing to 14 min.", "BoltzTraP2, band interpolation and Boltzmann transport (46 atoms, 6 bands, 530 irreducible k-points): 10 s on 4 vCPUs (Intel Xeon).", "Together these used 3.6 vCPU-hours."]}}